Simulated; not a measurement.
{"material": "amorphous SiO₂/largely crystalline HfO₂ with an oxide layer of Bi", "family": "dipole layers between amorphous silica and largely crystalline hafnia", "design": {"dopant": "Bi", "codopant": null, "share": 50}, "added_cations_1e14_per_cm2": {"Bi": 7.26}, "method": "Learned potentials made this structure. NEP89 quenched the two films, and PET-MAD relaxed them, and then, with every mass set to 25 u, melted the middle of the stack at 5000 K, held it at 3200 K for 4.5 ps, cooled it to 1400 K in 9 ps and then to 100 K, and relaxed it. r²SCAN at 500 eV (PAW, Γ point, dipole correction) then relaxed it for up to 12 steps, towards 0.12 eV/Å. Atoms tagged 0 stayed where the potentials put them, and those tagged 2 moved as one body. The undoped stacks' and crystalline oxides' values were calculated beforehand in the DFT code, with the same PAW files. A threshold shift is the vacuum step of a blank, which is the same stack with a layer of HfO₂, less this stack's.", "check_against_measurements": "This method missed its check: for six elements, differences between mean shifts were 0.32 V off, where 0.25 was allowed and predicting no change gives 0.44. That supports a large change's direction, and not its size. The other quantities are unchecked. No measured shift was compared for Bi.", "limits": "There is no silicon channel, gate metal or fixed charge, and the layer was put at the interface by hand. The potentials have no explicit long-range electrostatics. PET-MAD's energies favour large dipoles more than r²SCAN's do, so it probably exaggerates differences between layers. The slab's free faces can set its gap. The melt's height is fixed by an assumed volume for each oxide, which the added thickness mostly repeats.", "note": "This is one small glass. Its step scatters from glass to glass by 0.6 to 1.2 V, depending on the layer, so only the mean of many is a prediction. A state's shares are as the DFT code divides it among the atoms, and another division would give other shares.", "zero_of_the_shifts": "The blank only adds HfO₂ to HfO₂, which should shift nothing, yet its vacuum step lies 0.26 ± 0.05 V from that of the stack with no layer, for an unknown cause. So the zero of these shifts is unsure by about that much, and those from the blank were mostly more negative than the measured ones.", "threshold_shift_of_all_cells_V": {"mean": -0.673, "standard_error": 0.064, "cells": 128, "mean_from_the_stack_with_no_layer": -0.408}, "r2SCAN": {"vacuum_step_hafnia_less_silica_eV": -0.602, "slab_gap_eV": 3.054, "highest_filled_state_shares": {"Si": 0.0, "O": 0.95, "Hf": 0.04, "Bi": 0.0}, "lowest_empty_state_shares": {"Si": 0.0, "O": 0.42, "Hf": 0.05, "Bi": 0.53}, "threshold_shift_V": -0.998, "largest_force_left_eV_per_angstrom": 0.09, "dopants": {"Bi": {"effective_coordination_number": 4.02, "oxygen_bond_angstrom": 2.224, "share_of_its_oxygens_on_Si": 0.14, "share_of_its_oxygens_on_Hf": 0.73}}, "Si_O_Si_bridges": 45, "oxygens_on_one_Si": 6, "O_O_bonds": 0}, "structure_from_the_learned_potentials": {"cell_angstrom": [10.5, 10.5, 29.0], "elements": "Si Si Si Si O Si O O O O O O O O Si O Si O O O O Si Si O Si O Si Si O Si O Si O O Si O O Si Si O Si O O O Si O Si O O O O O O O O Si O O O Si O O O O O O Si O O O Si O O O O Hf Hf Hf O O Hf O Hf O Hf O O Hf O O Hf Hf O O Hf Hf O O Hf Hf O O O O Hf O O Hf O Hf O O Hf O O O O O O O Hf O O O O Hf Hf O O O O O Hf Hf O O O O O O O O Hf Hf O Bi O Bi Bi O O O O Bi O Bi Bi O O O O Bi Bi O", "tags": "10110101010010101001100110010000001010010001110011011111001011010101111012222222211112211112212111111122111221212121221211121121221112221212222211111111111111111111", "positions_angstrom": [[5.067, 9.651, 11.525], [0.029, 0.477, 6.025], [3.083, 0.982, 12.735], [1.464, 1.096, 9.817], [0.359, 4.674, 5.386], [7.289, 2.565, 10.694], [9.82, 3.483, 7.408], [7.828, 1.086, 11.2], [0.684, 6.24, 7.596], [6.671, 9.329, 11.616], [0.181, 1.954, 5.374], [3.672, 9.9, 7.677], [10.214, 7.456, 9.93], [10.15, 7.222, 5.397], [4.896, 3.765, 9.285], [7.643, 7.976, 5.475], [10.312, 6.138, 8.96], [6.54, 6.491, 7.273], [8.519, 3.264, 5.105], [4.79, 10.187, 10.02], [1.353, 8.296, 11.828], [5.299, 6.483, 8.285], [2.772, 0.63, 7.076], [9.352, 0.69, 18.108], [8.041, 9.976, 10.979], [7.267, 3.893, 7.327], [9.726, 9.904, 8.546], [3.131, 4.812, 11.498], [4.418, 3.445, 7.776], [9.18, 8.419, 5.902], [9.658, 9.838, 5.226], [4.358, 3.107, 6.206], [4.987, 6.878, 5.194], [2.139, 1.494, 8.304], [0.422, 3.808, 10.954], [1.559, 10.446, 6.234], [4.097, 8.384, 11.857], [0.732, 6.16, 5.966], [6.57, 6.749, 5.685], [5.209, 7.958, 8.915], [3.713, 6.039, 5.857], [9.44, 8.628, 7.521], [3.912, 6.239, 7.461], [5.917, 2.617, 9.825], [4.104, 9.136, 8.997], [2.828, 6.275, 10.87], [8.556, 4.02, 8.282], [9.779, 0.637, 7.47], [4.615, 0.331, 12.537], [9.824, 6.825, 12.548], [2.232, 6.563, 5.464], [0.559, 2.364, 10.23], [5.547, 5.275, 9.34], [9.305, 9.268, 11.715], [8.367, 3.237, 9.684], [10.29, 7.955, 11.512], [7.074, 5.351, 5.034], [8.817, 5.601, 8.605], [6.986, 3.228, 12.158], [9.993, 3.36, 5.797], [0.458, 4.945, 9.828], [2.349, 0.821, 11.216], [3.708, 4.437, 5.509], [0.502, 10.268, 9.521], [3.584, 1.677, 6.117], [1.696, 4.144, 11.918], [7.146, 3.866, 5.703], [3.658, 3.826, 10.316], [2.746, 8.536, 9.632], [8.343, 9.854, 9.403], [2.735, 7.856, 11.106], [5.812, 2.971, 5.472], [2.109, 3.214, 19.027], [0.742, 6.608, 23.913], [7.745, 6.608, 23.906], [4.244, 10.489, 22.435], [5.994, 2.654, 23.536], [7.744, 10.491, 22.437], [5.994, 4.124, 22.143], [9.496, 6.652, 21.95], [9.493, 2.653, 23.542], [7.862, 0.121, 20.353], [2.943, 10.43, 15.983], [3.207, 5.217, 17.66], [1.762, 3.83, 17.089], [5.995, 6.652, 21.95], [9.495, 4.124, 22.152], [5.201, 2.339, 16.871], [6.732, 1.205, 17.583], [4.332, 4.962, 20.322], [2.512, 1.336, 19.626], [7.745, 5.239, 22.433], [7.74, 3.801, 23.963], [8.529, 5.575, 17.249], [0.744, 5.241, 22.438], [6.577, 5.873, 16.422], [5.728, 3.024, 14.943], [0.676, 0.652, 20.213], [2.584, 5.601, 19.58], [6.049, 4.219, 19.447], [4.809, 2.452, 18.916], [2.389, 0.24, 14.023], [2.491, 1.404, 21.953], [2.493, 9.377, 22.152], [9.25, 1.651, 19.927], [3.119, 7.386, 18.966], [2.882, 8.49, 16.233], [0.742, 10.491, 22.438], [5.996, 1.401, 21.953], [6.073, 0.868, 19.642], [2.49, 6.655, 21.954], [9.178, 8.647, 16.602], [4.244, 5.24, 22.434], [0.592, 5.468, 17.686], [4.246, 6.606, 23.908], [4.733, 5.53, 15.645], [9.493, 9.376, 22.146], [4.245, 3.799, 23.961], [6.216, 9.424, 18.6], [5.995, 9.373, 22.146], [3.812, 4.044, 14.488], [4.202, 0.286, 20.284], [7.696, 5.287, 20.183], [0.743, 1.358, 23.913], [7.762, 6.474, 14.87], [9.576, 5.452, 19.142], [2.494, 2.653, 23.538], [0.713, 5.441, 20.325], [7.742, 9.05, 23.963], [0.741, 9.051, 23.964], [9.051, 7.555, 19.171], [8.654, 1.968, 14.659], [3.92, 7.081, 17.178], [2.493, 7.903, 23.54], [4.245, 9.048, 23.962], [0.744, 3.801, 23.966], [2.341, 0.479, 17.814], [7.744, 1.358, 23.912], [5.746, 7.766, 16.459], [4.243, 1.357, 23.907], [2.494, 4.126, 22.149], [9.493, 1.404, 21.956], [5.994, 7.902, 23.536], [9.493, 7.902, 23.536], [9.491, 4.631, 14.517], [8.748, 2.568, 16.9], [1.908, 4.459, 15.037], [9.804, 6.536, 15.81], [8.295, 5.407, 12.901], [9.697, 3.802, 11.999], [4.069, 5.021, 12.774], [0.304, 2.65, 16.286], [3.322, 2.662, 16.239], [6.817, 1.698, 13.675], [7.28, 2.587, 19.867], [10.246, 9.184, 18.298], [6.895, 7.655, 19.836], [6.342, 3.984, 17.417], [9.628, 3.388, 18.967], [5.896, 6.249, 18.446], [4.849, 0.347, 16.05], [0.266, 3.019, 14.077], [6.83, 9.632, 16.593], [3.357, 2.477, 13.23]]}, "structure_after_r2SCAN": {"cell_angstrom": [10.5, 10.5, 29.0], "elements": "Si Si Si Si O Si O O O O O O O O Si O Si O O O O Si Si O Si O Si Si O Si O Si O O Si O O Si Si O Si O O O Si O Si O O O O O O O O Si O O O Si O O O O O O Si O O O Si O O O O Hf Hf Hf O O Hf O Hf O Hf O O Hf O O Hf Hf O O Hf Hf O O Hf Hf O O O O Hf O O Hf O Hf O O Hf O O O O O O O Hf O O O O Hf Hf O O O O O Hf Hf O O O O O O O O Hf Hf O Bi O Bi Bi O O O O Bi O Bi Bi O O O O Bi Bi O", "tags": "10110101010010101001100110010000001010010001110011011111001011010101111012222222211112211112212111111122111221212121221211121121221112221212222211111111111111111111", "positions_angstrom": [[5.068, 9.633, 11.51], [0.029, 0.477, 6.025], [3.079, 1.0, 12.644], [1.453, 1.1, 9.79], [0.359, 4.674, 5.386], [7.288, 2.546, 10.676], [9.82, 3.483, 7.408], [7.822, 1.064, 11.158], [0.684, 6.24, 7.596], [6.67, 9.31, 11.606], [0.181, 1.954, 5.374], [3.672, 9.9, 7.677], [10.224, 7.455, 9.918], [10.15, 7.222, 5.397], [4.897, 3.762, 9.28], [7.643, 7.976, 5.475], [10.315, 6.135, 8.956], [6.54, 6.491, 7.273], [8.519, 3.264, 5.105], [4.808, 10.18, 10.007], [1.353, 8.278, 11.832], [5.299, 6.483, 8.285], [2.772, 0.63, 7.076], [9.548, 0.698, 17.914], [8.041, 9.956, 10.965], [7.267, 3.893, 7.327], [9.726, 9.904, 8.546], [3.124, 4.819, 11.453], [4.418, 3.445, 7.776], [9.18, 8.419, 5.902], [9.658, 9.838, 5.226], [4.358, 3.107, 6.206], [4.987, 6.878, 5.194], [2.139, 1.494, 8.304], [0.417, 3.806, 10.919], [1.559, 10.446, 6.234], [4.097, 8.364, 11.832], [0.732, 6.16, 5.966], [6.57, 6.749, 5.685], [5.204, 7.954, 8.917], [3.713, 6.039, 5.857], [9.44, 8.628, 7.521], [3.912, 6.239, 7.461], [5.912, 2.608, 9.809], [4.103, 9.136, 8.996], [2.814, 6.276, 10.813], [8.556, 4.02, 8.282], [9.779, 0.637, 7.47], [4.6, 0.312, 12.509], [9.809, 6.802, 12.517], [2.232, 6.563, 5.464], [0.549, 2.358, 10.208], [5.549, 5.273, 9.336], [9.308, 9.256, 11.699], [8.363, 3.213, 9.662], [10.289, 7.936, 11.505], [7.074, 5.351, 5.034], [8.817, 5.601, 8.605], [6.989, 3.203, 12.132], [9.993, 3.36, 5.797], [0.473, 4.93, 9.784], [2.382, 0.824, 11.132], [3.708, 4.437, 5.509], [0.499, 10.264, 9.51], [3.584, 1.677, 6.117], [1.692, 4.158, 11.882], [7.146, 3.866, 5.703], [3.638, 3.819, 10.278], [2.739, 8.552, 9.626], [8.338, 9.832, 9.389], [2.726, 7.848, 11.088], [5.812, 2.971, 5.472], [2.228, 2.893, 18.854], [1.016, 6.49, 23.698], [8.02, 6.489, 23.691], [4.519, 10.37, 22.22], [6.268, 2.535, 23.321], [8.019, 10.372, 22.222], [6.269, 4.005, 21.928], [9.771, 6.534, 21.735], [9.768, 2.534, 23.327], [8.137, 0.045, 20.143], [2.979, 10.373, 15.76], [3.107, 5.334, 17.667], [1.798, 3.788, 17.138], [6.27, 6.533, 21.735], [9.77, 4.006, 21.937], [5.232, 2.259, 16.758], [6.862, 1.126, 17.297], [4.554, 4.948, 20.133], [2.746, 1.111, 19.449], [8.019, 5.12, 22.218], [8.015, 3.682, 23.748], [8.547, 5.588, 17.148], [1.019, 5.122, 22.223], [6.622, 5.797, 16.34], [5.758, 3.058, 14.846], [0.903, 0.419, 20.018], [2.922, 5.968, 19.585], [6.264, 4.148, 19.29], [5.0, 2.341, 18.797], [2.298, 0.273, 13.873], [2.766, 1.286, 21.738], [2.768, 9.258, 21.937], [9.524, 1.617, 19.731], [3.423, 7.642, 18.744], [2.876, 8.425, 15.892], [1.017, 10.372, 22.224], [6.271, 1.283, 21.738], [6.345, 0.753, 19.412], [2.765, 6.537, 21.74], [9.072, 8.68, 16.494], [4.519, 5.121, 22.219], [0.528, 5.432, 17.331], [4.52, 6.487, 23.693], [4.692, 5.521, 15.598], [9.768, 9.257, 21.932], [4.52, 3.68, 23.746], [6.529, 9.362, 18.377], [6.27, 9.255, 21.931], [3.851, 4.051, 14.423], [4.5, 0.119, 20.078], [7.943, 5.183, 20.007], [1.018, 1.24, 23.698], [7.731, 6.376, 14.748], [9.784, 5.418, 18.987], [2.769, 2.534, 23.324], [1.032, 5.451, 20.035], [8.017, 8.931, 23.748], [1.016, 8.932, 23.749], [9.297, 7.535, 19.018], [8.617, 1.839, 14.644], [3.918, 7.097, 16.883], [2.768, 7.785, 23.325], [4.519, 8.929, 23.747], [1.019, 3.683, 23.751], [2.495, 0.31, 17.617], [8.019, 1.24, 23.697], [5.788, 7.704, 16.366], [4.518, 1.238, 23.692], [2.769, 4.007, 21.934], [9.768, 1.286, 21.741], [6.269, 7.783, 23.321], [9.768, 7.784, 23.321], [9.523, 4.563, 14.46], [8.821, 2.511, 16.734], [1.924, 4.45, 14.903], [9.848, 6.428, 15.664], [8.294, 5.34, 12.832], [9.687, 3.802, 11.934], [4.088, 5.042, 12.701], [0.425, 2.576, 16.164], [3.383, 2.785, 16.187], [6.79, 1.655, 13.649], [7.551, 2.494, 19.585], [10.366, 9.185, 18.064], [7.138, 7.608, 19.634], [6.393, 3.907, 17.262], [9.938, 3.378, 18.847], [6.116, 6.153, 18.364], [4.838, 0.385, 15.794], [0.458, 3.043, 14.031], [6.999, 9.53, 16.323], [3.373, 2.484, 13.15]]}, "run_times": ["melt and quench of 2 cells with the learned potential PET-MAD, 64 runs (164 atoms): 2,056 to 6,137 s each on 4 vCPUs (AMD EPYC, Intel Xeon).", "r²SCAN relaxation, 128 runs (164 atoms): 102 to 1,683 s each on 16 vCPUs (AMD EPYC, Intel Xeon).", "HSE06 single point, 4 runs (164 atoms): 392 to 1,036 s each on 16 vCPUs (AMD EPYC, Intel Xeon)."]}